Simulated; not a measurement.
{"formula": "C9H4FeN2O4", "space_group": "P2_1/c", "property": "orbital make-up of the electronic states", "method": {"name": "r²SCAN+rVV10, with Löwdin's projections of the states", "program": "our DFT code", "known_error": "In our tests on 61 crystals, our DFT code and VASP agreed within 0.05 eV on a centre and 1 point on a share nine times in ten, but another choice of orbitals often changes a share by 10 to 60% of itself, and typically moves a centre by 0.1 eV, or by 0.3 for an early metal's d and 0.7 for a metal's p."}, "notes": ["Our DFT code projects the states on free atoms' orbitals, made orthogonal by Löwdin's method, and our own script averages over energy, so counts and shares are approximate.", "A shell's centre is the mean energy of the middle 80% of its filled states, over all its element's atoms, and its marks are the means around their 10% and 90% points. Its count includes its share of the bonds, so a formally empty shell has one too.", "Energies are from the valence-band top, and states are counted down to −12 eV. A shell may have gaps between its marks, so its centre is a mean and needn't be a level. Weight in a distant band can pull a mark far out, and the centre too.", "The shares of the highest filled and the lowest empty state are means over any states that are degenerate with them. Those within 0.3 eV can differ, since a flatter band nearby can outweigh that state.", "The rest of the states lies in shells that aren't named, such as most elements' outer s, or in no orbital, as between the atoms. Most metals' empty p shells aren't projected on, so their neighbours' counts and shares take in part of that weight.", "The remaining notes are on the crystal's structure and ground state.", "Without a U, the gap in r²SCAN+rVV10 of a compound with moments on an open d shell can be several times too narrow.", "r²SCAN+rVV10 can choose the wrong magnetic order, or give one to a crystal that really has none."], "caution": "Some of these results are doubtful; see the notes after them.", "structure": {"cell": {"a": 9.969, "b": 5.958, "c": 15.382, "beta": 121.98}, "sites": [["Fe", "4e", 0.0743, 0.2196, 0.3287], ["C", "4e", 0.1359, 0.5979, 0.4716], ["C", "4e", 0.1861, 0.0605, 0.7029], ["C", "4e", 0.2514, 0.6292, 0.8068], ["C", "4e", 0.3486, 0.0054, 0.79], ["C", "4e", 0.354, 0.0898, 0.0413], ["C", "4e", 0.378, 0.6984, 0.3444], ["C", "4e", 0.3839, 0.61, 0.5979], ["C", "4e", 0.4684, 0.1605, 0.8169], ["C", "4e", 0.4732, 0.2472, 0.0711], ["O", "4e", 0.0729, 0.0651, 0.7228], ["O", "4e", 0.1414, 0.6308, 0.713], ["O", "4e", 0.1618, 0.1034, 0.6175], ["O", "4e", 0.261, 0.0138, 0.3706], ["N", "4e", 0.1965, 0.0915, 0.9618], ["N", "4e", 0.2429, 0.7237, 0.5507], ["H", "4e", 0.0145, 0.6501, 0.4228], ["H", "4e", 0.2194, 0.6257, 0.0726], ["H", "4e", 0.4458, 0.1848, 0.2741], ["H", "4e", 0.45, 0.0951, 0.5309]], "relaxed_in": "r²SCAN+rVV10", "starting_structure": "a measured one from the Crystallography Open Database"}, "values": {"filled_shells": {"Fe 3d": {"electrons_per_atom": 6.2, "centre_eV": -3.05, "lower_mark_eV": -6.1, "upper_mark_eV": -0.3}, "C 2p": {"electrons_per_atom": 2.2, "centre_eV": -6.85, "lower_mark_eV": -10.3, "upper_mark_eV": -2.8}, "O 2p": {"electrons_per_atom": 4.7, "centre_eV": -5.77, "lower_mark_eV": -9.5, "upper_mark_eV": -3.0}, "N 2p": {"electrons_per_atom": 3.2, "centre_eV": -6.61, "lower_mark_eV": -10.5, "upper_mark_eV": -3.2}, "H 1s": {"electrons_per_atom": 0.5, "centre_eV": -8.14, "lower_mark_eV": -11.0, "upper_mark_eV": -5.6}}, "shares_within_0.3_eV_of_the_valence_band_top_percent": {"Fe 3d": 93, "O 2p": 3, "C 2p": 1, "the rest": 2}, "shares_within_0.3_eV_of_the_conduction_band_bottom_percent": {"Fe 3d": 59, "C 2p": 28, "O 2p": 8, "N 2p": 2, "the rest": 3}, "shares_of_the_highest_filled_state_percent": {"Fe 3d": 93, "O 2p": 4, "C 2p": 1, "the rest": 1}, "shares_of_the_lowest_empty_state_percent": {"Fe 3d": 45, "C 2p": 37, "O 2p": 10, "N 2p": 3, "the rest": 5}}, "ground_state": {"method": "r²SCAN+rVV10", "program": "our DFT code", "energy_above_hull_meV_per_atom": 190, "magnetic_order": "antiferromagnetic"}, "notes_on_the_results": {"notes": ["What a shell has below the lowest energy that is counted, as in the 2s bands of N, O and F, is left out, so its count can be short. That limit may run through a band here, so the marks and centres of C 2p, N 2p and H 1s may depend on it."]}, "run_times": {"this_property": ["Our DFT code, r²SCAN+rVV10 single point with density of states (80 atoms, 45 k-points, 300-point k-mesh for the density of states, spin-polarised): 18 min on 16 vCPUs (AMD EPYC)."]}}